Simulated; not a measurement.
{"formula": "Cs5Au4I", "space_group": "P4/mmm", "property": "orbital make-up of the electronic states", "method": {"name": "r²SCAN, with Löwdin's projections of the states", "program": "our DFT code", "known_error": "In our tests on 61 crystals, our DFT code and VASP agreed within 0.05 eV on a centre and 1 point on a share nine times in ten, but another choice of orbitals often changes a share by 10 to 60% of itself, and typically moves a centre by 0.1 eV, or by 0.3 for an early metal's d and 0.7 for a metal's p."}, "notes": ["Our DFT code projects the states on free atoms' orbitals, made orthogonal by Löwdin's method, and our own script averages over energy, so counts and shares are approximate.", "A shell's centre is the mean energy of the middle 80% of its filled states, over all its element's atoms, and its marks are the means around their 10% and 90% points. Its count includes its share of the bonds, so a formally empty shell has one too.", "Energies are from the valence-band top, and states are counted down to −12 eV, or −17 for Cs 5p and I 5p. A shell may have gaps between its marks, so its centre is a mean and needn't be a level. Weight in a distant band can pull a mark far out, and the centre too.", "The shares of the highest filled and the lowest empty state are means over any states that are degenerate with them. Those within 0.3 eV can differ, since a flatter band nearby can outweigh that state.", "The empty d shell of Cs isn't projected on, so the other atoms' shares take in part of that weight.", "These states are calculated without spin–orbit coupling, which would split Au 5d, Cs 5p and I 5p.", "The remaining notes are on the crystal's structure and ground state.", "In an intermetallic compound, boride, carbide or silicide of a transition metal, the gap in r²SCAN can be too wide as well as too narrow."], "caution": "Some of these results are doubtful; see the notes after them.", "values": {"filled_shells": {"Cs 5p": {"electrons_per_atom": 6.0, "centre_eV": -8.52, "lower_mark_eV": -8.8, "upper_mark_eV": -8.2}, "Au 5d": {"electrons_per_atom": 10.0, "centre_eV": -2.04, "lower_mark_eV": -2.2, "upper_mark_eV": -1.9}, "I 5p": {"electrons_per_atom": 5.7, "centre_eV": -1.85, "lower_mark_eV": -2.4, "upper_mark_eV": -1.2}}, "shares_within_0.3_eV_of_the_valence_band_top_percent": {"I 5p": 2, "the rest": 98}, "shares_within_0.3_eV_of_the_conduction_band_bottom_percent": {"I 5p": 1, "the rest": 99}, "shares_of_the_highest_filled_state_percent": {"I 5p": 3, "the rest": 97}, "shares_of_the_lowest_empty_state_percent": {"the rest": 100}}, "structure": {"cell": {"a": 4.361, "c": 21.632}, "sites": [["Cs", "1a", 0, 0, 0], ["Cs", "2g", 0, 0, 0.1942], ["Cs", "2g", 0, 0, 0.3902], ["Au", "2h", 0.5, 0.5, 0.0972], ["Au", "2h", 0.5, 0.5, 0.2903], ["I", "1d", 0.5, 0.5, 0.5]], "relaxed_in": "r²SCAN", "starting_structure": "a calculated one from the Alexandria database"}, "ground_state": {"method": "r²SCAN", "program": "our DFT code", "energy_above_hull_meV_per_atom": 13, "magnetic_order": "none"}, "notes_on_the_results": {"notes": ["The highest energy at which Cs 5p holds most of the states is −8.10 eV, and the next band begins 5.40 eV above that.", "The rest of the states lies in shells that aren't named, such as most elements' outer s, or in no orbital, as between the atoms. At the valence-band top and conduction-band bottom it is so large that the named shells are a poor description. Most metals' empty p shells aren't projected on, so their neighbours' counts and shares take in part of that weight."]}, "run_times": {"this_property": ["Our DFT code, r²SCAN single point with density of states (10 atoms, 108 k-points, 507-point k-mesh for the density of states): 23 s on 16 vCPUs (Intel Xeon)."]}}